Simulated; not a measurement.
{"formula": "OsAl2", "space_group": "I4/mmm", "property": "infrared spectrum", "method": {"name": "r²SCAN, from the harmonic vibrations at Γ and the Born charges", "program": "our DFT code", "known_error": "In our tests of r²SCAN on 200 measured infrared and Raman lines of 41 crystals, half of the frequencies were within 1.6% and nine in ten within 7%, soft ones worst, but no intensity was compared with a measurement."}, "notes": ["By symmetry, the optical modes are A1g + Eg, seen in Raman spectra alone; and A2u + Eu, seen in infrared spectra alone.", "The lines are at their harmonic, transverse frequencies. Stability away from Γ wasn't calculated. Intensities are areas, averaged over directions and for a mole of the formula as it's written. A relative one has the largest as 100, and is null where symmetry forbids the line. Brackets give the direction of the field that is absorbed. Only the main shares of the kinetic energy are given.", "The values leave out spin–orbit coupling.", "The remaining notes are on the crystal's structure and ground state.", "In an intermetallic compound, boride, carbide or silicide of a transition metal, the gap in r²SCAN can be too wide as well as too narrow."], "values": {"infrared_active_lines": 2, "strongest_line_cm-1": 257, "its_intensity_km_per_mol": 1779, "total_intensity_km_per_mol": 2403, "highest_polar_longitudinal_frequency_cm-1": 371, "lines": [{"frequency_cm-1": 257, "symmetry": "Eu (⊥ c)", "relative_intensity": 100, "raman_active": false, "kinetic_energy": "Al 78%, Os 22%"}, {"frequency_cm-1": 260, "symmetry": "A2u (∥ c)", "relative_intensity": 35, "raman_active": false, "kinetic_energy": "Al 78%, Os 22%"}, {"frequency_cm-1": 358, "symmetry": "Eg", "relative_intensity": null, "raman_active": true, "kinetic_energy": "Al 100%"}, {"frequency_cm-1": 472, "symmetry": "A1g", "relative_intensity": null, "raman_active": true, "kinetic_energy": "Al 100%"}]}, "structure": {"cell": {"a": 3.157, "c": 8.31}, "sites": [["Os", "2a", 0, 0, 0], ["Al", "4e", 0, 0, 0.3387]], "relaxed_in": "r²SCAN", "starting_structure": "a calculated one from the Materials Project"}, "ground_state": {"method": "r²SCAN", "program": "our DFT code", "energy_above_hull_meV_per_atom": 0, "magnetic_order": "none"}, "notes_on_the_results": {"notes": ["The Born charges, as means over directions and each element's atoms, are −5.86 for Os and 2.93 for Al.", "The remaining notes are on the crystal's structure and ground state.", "An estimate puts this formula's other structure higher. It rests on a stored DFT result in VASP's r²SCAN+rVV10, shifted by a fit to the scale of our DFT code's r²SCAN. Only the shift depends on a structure that a learned potential relaxed."]}, "run_times": {"this_property": ["Our DFT code, r²SCAN DFPT Γ-point phonons, permittivity and Born charges with their ground state (3 atoms, 512 k-points, further k-points of its own for the field's response): 22 s on 4 vCPUs (AMD EPYC)."]}}